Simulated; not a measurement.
{"material": "amorphous Ca₀.₆La₀.₄O₁.₂ on 4H-SiC", "family": "amorphous insulators on GaN and silicon carbide", "design": {"channel": "4H-SiC", "host": "Ca", "guest": "La", "share": 0.4, "nitrogen": 0}, "what": "one cell of amorphous Ca₀.₆La₀.₄O₁.₂", "formula": "Ca27La18O54", "method": "Quenched from the melt with the learned potential PET-MAD, which also gave the vibrations, and relaxed with its cell in r²SCAN (our DFT code). The gap with vibrations is from one snapshot, so its difference from the gap at rest is noisy. A gap is at Γ. It passes over one filled level for every 20 anions, and up to as many empty ones that are spread over fewer than ten atoms. The optical permittivity is from r²SCAN in VASP.", "check_against_measurements": {"summary": "Barriers for holes were compared with 18 photoemission values from three groups, mostly of simple oxides on GaN. A change of insulator within one group's values was 0.63 eV off, against 1.03 eV for predicting no change, but among the metal oxides alone it was hardly better than predicting no change. Barriers for electrons failed the same check (1.6 eV off, no better than no change), and oxynitrides, the interface's own dipole and the other properties are unchecked.", "properties": {"barrier for holes": {"bar": "missed, with an error in a change of 0.63 eV, where 0.5 was allowed and predicting no change gives 1.03", "least_change_taken_as_resolved": "0.65 eV"}}, "failed": {"barrier for electrons": "an error in a change of 1.63 eV, against a bar of 0.50 and 1.60 for predicting no change"}}, "known_limit": "Against 12 measured cases on GaN and SiC, ten of this method's conduction edges were within about 0.8 eV, as often high as low. MgO's was about 3 eV too low, and that of an oxide of Al and Ti 1.5 eV too high. So a change in the barrier for electrons between insulators was no better than predicting none.", "caveats": ["By our own rule, a cell is partly crystallised if its cations' strongest Bragg peak is over half a perfect crystal's. Glassy ones have 0.15 to 0.4 of it, and some lie between.", "The hybrid's gaps of these glasses can miss those of real films by about 2 eV either way. Silica's is 9.9 eV against a measured 8.9 (Afanas'ev and Stesmans, 2000), and MgO's barriers on GaN are 2.3 eV for holes and 0.1 for electrons, against a measured 1.2 and 2.8 (Supardan and colleagues, 2019)."], "quench_ps": 14.1, "partly_crystallised": false, "density_g_cm3": 4.137, "optical_permittivity_zz": 3.415, "gap_ev": {"r2scan": 3.046, "hse06": 3.975, "dielectric_dependent_pbe0": 5.054, "dielectric_dependent_pbe0_with_vibrations": 4.62}, "cations": {"Ca": {"anions_around": 4.815, "median_bond_angstrom": 2.331}, "La": {"anions_around": 5.5, "median_bond_angstrom": 2.416}}, "largest_force_left_ev_angstrom": 0.027, "structure_from_learned_potential": {"lattice_angstrom": [[12.105, 0.0, 0.0], [0.0, 12.105, 0.0], [0.0, 0.0, 12.105]], "sites_fractional": [["Ca", 0.4363, 0.2879, 0.8457], ["O", 0.7069, 0.7299, 0.4766], ["O", 0.6743, 0.9835, 0.0301], ["La", 0.6574, 0.4762, 0.77], ["Ca", 0.5443, 0.0822, 0.3327], ["Ca", 0.0112, 0.8949, 0.7345], ["La", 0.7296, 0.5911, 0.1039], ["Ca", 0.3028, 0.3325, 0.1619], ["O", 0.662, 0.7425, 0.2088], ["O", 0.5468, 0.5332, 0.1141], ["O", 0.5246, 0.465, 0.3926], ["Ca", 0.144, 0.338, 0.7292], ["O", 0.1339, 0.3041, 0.0885], ["La", 0.6886, 0.3447, 0.3315], ["O", 0.6101, 0.8686, 0.7917], ["La", 0.3965, 0.5697, 0.9843], ["Ca", 0.8173, 0.8447, 0.2358], ["O", 0.0944, 0.0557, 0.6606], ["Ca", 0.5955, 0.3594, 0.0562], ["La", 0.4693, 0.0171, 0.6214], ["O", 0.2044, 0.0201, 0.1416], ["O", 0.778, 0.4183, 0.1586], ["La", 0.4886, 0.109, 0.0566], ["O", 0.4249, 0.2799, 0.0344], ["La", 0.7762, 0.1127, 0.1567], ["Ca", 0.8998, 0.4428, 0.6218], ["La", 0.2867, 0.7712, 0.5053], ["O", 0.8865, 0.0176, 0.8319], ["Ca", 0.6768, 0.2622, 0.6003], ["Ca", 0.567, 0.8464, 0.0904], ["Ca", 0.317, 0.8447, 0.1581], ["O", 0.2827, 0.3945, 0.8358], ["La", 0.7503, 0.9811, 0.4973], ["O", 0.048, 0.4945, 0.7858], ["Ca", 0.4499, 0.5749, 0.2672], ["Ca", 0.0667, 0.9398, 0.2434], ["O", 0.0403, 0.2527, 0.8609], ["Ca", 0.2009, 0.1585, 0.5474], ["O", 0.5585, 0.9496, 0.4761], ["O", 0.5293, 0.3524, 0.6756], ["Ca", 0.2855, 0.082, 0.3057], ["O", 0.6011, 0.2172, 0.4407], ["O", 0.8073, 0.3145, 0.7365], ["O", 0.6895, 0.2216, 0.9601], ["O", 0.1436, 0.7728, 0.1863], ["La", 0.9145, 0.6112, 0.8613], ["Ca", 0.446, 0.7736, 0.7974], ["La", 0.9125, 0.7154, 0.5073], ["O", 0.0385, 0.3059, 0.5715], ["O", 0.0412, 0.7584, 0.8481], ["La", 0.091, 0.1393, 0.0182], ["La", 0.6653, 0.0496, 0.8335], ["Ca", 0.4316, 0.2977, 0.4612], ["O", 0.104, 0.7994, 0.582], ["O", 0.3204, 0.6324, 0.8087], ["Ca", 0.572, 0.8087, 0.3616], ["Ca", 0.6317, 0.5591, 0.5101], ["O", 0.8055, 0.6047, 0.7002], ["O", 0.3781, 0.85, 0.6419], ["O", 0.4817, 0.1016, 0.8582], ["O", 0.2761, 0.3383, 0.5809], ["O", 0.0721, 0.4278, 0.3093], ["O", 0.6096, 0.2013, 0.1873], ["O", 0.0195, 0.5641, 0.5467], ["O", 0.364, 0.2388, 0.2991], ["O", 0.8635, 0.8607, 0.6183], ["Ca", 0.0349, 0.7704, 0.0344], ["O", 0.6658, 0.0808, 0.6459], ["Ca", 0.1468, 0.6518, 0.7163], ["Ca", 0.9786, 0.2139, 0.4153], ["O", 0.3007, 0.5225, 0.1555], ["Ca", 0.694, 0.7581, 0.6705], ["O", 0.5521, 0.6169, 0.6798], ["Ca", 0.8306, 0.9017, 0.9656], ["O", 0.1154, 0.0776, 0.3897], ["O", 0.9245, 0.2021, 0.068], ["O", 0.4215, 0.7613, 0.0131], ["Ca", 0.0287, 0.9615, 0.5051], ["O", 0.7529, 0.4177, 0.506], ["O", 0.8505, 0.236, 0.2933], ["La", 0.9376, 0.1544, 0.7049], ["O", 0.3615, 0.0954, 0.491], ["O", 0.4559, 0.9694, 0.1968], ["O", 0.7712, 0.4925, 0.9301], ["O", 0.518, 0.4564, 0.8911], ["La", 0.1327, 0.5827, 0.2073], ["O", 0.894, 0.1001, 0.5259], ["O", 0.0476, 0.5677, 0.0458], ["Ca", 0.1329, 0.4277, 0.9468], ["O", 0.3907, 0.7425, 0.3357], ["O", 0.8488, 0.7255, 0.0166], ["Ca", 0.9551, 0.3483, 0.1852], ["O", 0.2651, 0.5942, 0.564], ["O", 0.7173, 0.9843, 0.3005], ["La", 0.3837, 0.4961, 0.6871], ["O", 0.9445, 0.8529, 0.3712], ["La", 0.1496, 0.4521, 0.4818], ["La", 0.8467, 0.3115, 0.9275], ["O", 0.9369, 0.9361, 0.1119]]}, "structure_after_r2scan": {"lattice_angstrom": [[11.942, 0.414, 0.434], [0.414, 12.193, -0.55], [0.434, -0.55, 12.315]], "sites_fractional": [["Ca", 0.4481, 0.2821, 0.8803], ["O", 0.7104, 0.6791, 0.4804], ["O", 0.6989, 0.9966, 0.027], ["La", 0.6446, 0.4821, 0.7894], ["Ca", 0.5631, 0.052, 0.3315], ["Ca", 0.0037, 0.8875, 0.6975], ["La", 0.7403, 0.5911, 0.1437], ["Ca", 0.2707, 0.363, 0.1769], ["O", 0.6775, 0.7652, 0.2244], ["O", 0.5404, 0.5658, 0.1557], ["O", 0.5068, 0.4258, 0.4012], ["Ca", 0.1331, 0.3278, 0.7348], ["O", 0.114, 0.361, 0.0893], ["La", 0.6841, 0.325, 0.3497], ["O", 0.6578, 0.8487, 0.7991], ["La", 0.4, 0.6148, 0.0354], ["Ca", 0.8451, 0.8405, 0.2039], ["O", 0.0955, 0.033, 0.6274], ["Ca", 0.5856, 0.3903, 0.0714], ["La", 0.4664, 0.0254, 0.6071], ["O", 0.207, 0.066, 0.1139], ["O", 0.7461, 0.4046, 0.1706], ["La", 0.52, 0.1279, 0.0722], ["O", 0.4237, 0.2993, 0.0766], ["La", 0.8087, 0.1094, 0.1601], ["Ca", 0.8813, 0.4328, 0.6147], ["La", 0.3164, 0.7377, 0.5727], ["O", 0.877, 0.0144, 0.8049], ["Ca", 0.6647, 0.2552, 0.6145], ["Ca", 0.6247, 0.8366, 0.0647], ["Ca", 0.3375, 0.9174, 0.0729], ["O", 0.2714, 0.3486, 0.8482], ["La", 0.7581, 0.9779, 0.4916], ["O", 0.0501, 0.4962, 0.7882], ["Ca", 0.4267, 0.5457, 0.3028], ["Ca", 0.0914, 0.948, 0.1974], ["O", 0.0248, 0.2376, 0.8441], ["Ca", 0.1981, 0.1396, 0.5297], ["O", 0.5698, 0.9322, 0.4695], ["O", 0.5208, 0.351, 0.7138], ["Ca", 0.2864, 0.1047, 0.2858], ["O", 0.5992, 0.193, 0.4566], ["O", 0.7998, 0.314, 0.7364], ["O", 0.6589, 0.2375, 0.9521], ["O", 0.2015, 0.7979, 0.1065], ["La", 0.897, 0.6163, 0.888], ["Ca", 0.4912, 0.7837, 0.8036], ["La", 0.9005, 0.6676, 0.4277], ["O", 0.0443, 0.2893, 0.5617], ["O", 0.005, 0.768, 0.8242], ["La", 0.1122, 0.1883, 0.9995], ["La", 0.6686, 0.0371, 0.832], ["Ca", 0.4232, 0.2788, 0.465], ["O", 0.1282, 0.781, 0.5697], ["O", 0.275, 0.6056, 0.891], ["Ca", 0.5849, 0.768, 0.383], ["Ca", 0.5838, 0.5494, 0.5242], ["O", 0.8034, 0.5893, 0.7252], ["O", 0.4001, 0.8705, 0.6765], ["O", 0.4783, 0.0899, 0.8848], ["O", 0.2758, 0.3184, 0.5962], ["O", 0.9192, 0.5761, 0.249], ["O", 0.6225, 0.186, 0.2167], ["O", 0.0022, 0.5403, 0.5179], ["O", 0.2577, 0.2949, 0.3442], ["O", 0.8808, 0.835, 0.5626], ["Ca", 0.145, 0.7431, 0.9385], ["O", 0.6502, 0.0715, 0.6496], ["Ca", 0.0722, 0.6317, 0.667], ["Ca", 0.986, 0.1869, 0.4085], ["O", 0.2745, 0.5492, 0.1949], ["Ca", 0.7426, 0.7444, 0.6592], ["O", 0.5155, 0.6089, 0.7039], ["Ca", 0.8705, 0.8985, 0.9458], ["O", 0.1267, 0.0488, 0.3669], ["O", 0.931, 0.2209, 0.0609], ["O", 0.4629, 0.784, 0.9899], ["Ca", 0.0511, 0.9175, 0.4679], ["O", 0.7219, 0.4095, 0.5304], ["O", 0.8751, 0.2507, 0.2969], ["La", 0.9384, 0.1474, 0.6925], ["O", 0.3735, 0.0963, 0.457], ["O", 0.4445, 0.0026, 0.191], ["O", 0.7619, 0.4929, 0.9526], ["O", 0.4997, 0.4743, 0.9245], ["La", 0.0995, 0.654, 0.1925], ["O", 0.8944, 0.0908, 0.5166], ["O", 0.0454, 0.6251, 0.0223], ["Ca", 0.15, 0.4731, 0.9459], ["O", 0.4438, 0.6732, 0.4348], ["O", 0.801, 0.7473, 0.0226], ["Ca", 0.9339, 0.375, 0.1893], ["O", 0.2491, 0.5632, 0.606], ["O", 0.7624, 0.9923, 0.3024], ["La", 0.3586, 0.4788, 0.7383], ["O", 0.0011, 0.8059, 0.3105], ["La", 0.1713, 0.4185, 0.4881], ["La", 0.8308, 0.3052, 0.9282], ["O", 0.9426, 0.955, 0.1018]]}, "run_times": ["r²SCAN and HSE06 on the channel's crystal in our DFT code (8 atoms): 8 s on 16 vCPUs (Intel Xeon).", "melt, quench and vibrations of the glass with PET-MAD, 6 runs (99 atoms): 1,885 to 1,964 s each on 4 vCPUs (AMD EPYC).", "r²SCAN relaxation of the glass in our DFT code, 6 runs (99 atoms): 185 to 927 s each on 16 vCPUs (AMD EPYC, Intel Xeon).", "levels of the glass in our DFT code, once with HSE06 and twice with dielectric-dependent PBE0, 6 runs (99 atoms): 221 to 698 s each on 16 vCPUs (AMD EPYC).", "melt and quench of the insulator on the channel with PET-MAD, 10 runs (279 atoms): 1,130 to 1,645 s each on 16 vCPUs (AMD EPYC, Intel Xeon).", "r²SCAN relaxation of the stack in our DFT code, 10 runs (375 atoms): 328 to 1,493 s each on 16 vCPUs (Intel Xeon)."]}